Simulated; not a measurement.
{"series": "the step X–H + H on an anion → bare X + H₂, in a cell of charge +1 (X is the site's own atom), at the dangling bonds in a stack of SiO₂ on the polar faces of GaN", "what_changes": "the site", "about": "These values are gathered from the members' own records, and the series may have further members that aren't given here. A pair of members is compared in the methods that have both. The methods disagree on it if two put it in opposite orders, each by more than any stated margin, and it's otherwise too close to tell if one is within that margin. Signs are counted likewise. A percentage is null where the mean size is within the margin. Agreement between methods doesn't show that they're right.", "quantities": [{"quantity": "the barrier from the start, in eV", "methods_and_checks": ["Plane-wave PAW DFT, with waves that fade out about a cutoff of 510 eV and end at 561, the one k-point (¼, ¼, ¼) and 0.01 eV of Gaussian smearing. A learned potential proposed each route, and r²SCAN and HSE06 each relaxed its ends and its elastic band, unless a member's note says otherwise. The other hybrids are single points on HSE06's path, and the other functionals on r²SCAN's. Each member has its own lowest route, so the partner atoms can differ, as well as what the series changes. A route has a start and an end. Each is this route's own local minimum, with the reactants or the products side by side, and their lowest form can lie well under it. A site alone was relaxed once from the clean stack's structure, with no search for lower forms. Against 10 measured activation energies of H₂'s reaction with dangling bonds and of the H's loss, with zero-point terms, HSE06 was 0.35 eV off on average (16% of their size). That missed our marks, but beat predicting no change between like cases. The others' mean misses were: HISS 0.36 eV (17%), r²SCAN 0.39 eV (18%). At the Si and Ge of a channel, its barriers counted from H₂ in the gas were on average 0.33 eV too low (21%), and its energies to free an H atom 0.48 eV too high (18%). Some of the measured barriers count from H₂ dissolved in the oxide, which could move that first error by 0.1 eV (6%) either way. Those are all in Si, SiGe, SiC or SiO₂, and no other material's, passivant's or step's energy was checked. For SiO₂ on the polar faces of GaN, the HSE06 barrier for holes from GaN into amorphous SiO₂, at its (0001) face, is 1.16 eV (53%) under the median of 4 laboratories' measurements, which span 1.4 eV. For SiO₂ on the polar faces of GaN, the HSE06 barrier for holes from GaN into amorphous SiO₂, at its (000-1) face, is 1.60 eV (60%) under the median of 2 laboratories' measurements, which span 1.1 eV. For SiO₂ on the polar faces of GaN, the HSE06 barrier for electrons from GaN into amorphous SiO₂, at its (0001) face, is 0.31 eV (11%) over one laboratory's measurement. For SiO₂ on the polar faces of GaN, the HSE06 barrier for electrons from GaN into amorphous SiO₂, at its (000-1) face, is 1.10 eV (52%) over one laboratory's measurement."], "members": [{"member": "a dangling bond on Ga, backed by three N, at H155, 0.7 Å into the GaN from interface 1, the Ga face, (0001), of GaN under SiO₂", "note": "In HSE06 the program warned that an end may lie above its minimum, which would make the barrier from it too low. In HSE06 and r²SCAN the end lies under 0.03 eV below the top, and so is hardly a minimum. An H lies between its bonds at only one of HSE06's and r²SCAN's tops. So r²SCAN's zero-point terms may not suit the hybrids' barriers, and neither the hybrids' rates nor an isotope ratio is given.", "HSE06": 0.54, "HISS": 0.64, "r²SCAN": 0.47}, {"member": "a dangling bond on Ga, backed by three N, at H156, 0.7 Å into the GaN from interface 1, the Ga face, (0001), of GaN under SiO₂", "HSE06": 0.42, "HISS": 0.5, "r²SCAN": 0.33}, {"member": "a dangling bond on N, backed by three Ga, at H173, 0.9 Å into the GaN from interface 2, the N face, (000-1), of GaN under SiO₂", "note": "In HSE06 the path passes a well of at least 0.35 eV, so it is more than one step, and only one of its tops was climbed. In r²SCAN the path passes a well of at least 0.27 eV, so it is more than one step, and only one of its tops was climbed. In r²SCAN another route's start, with the reactants placed otherwise, lies 0.52 eV under this one's, so the barrier from there is that much higher.", "HSE06": 5.65, "HISS": 5.91, "r²SCAN": 5.16}], "agreement": {"margin": 0.05, "all methods": {"on_each_member's_sign": {"agree": 3, "disagree": 0}, "on_each_pair's_order": {"agree": 3, "disagree": 0}}, "HISS against HSE06": {"on_each_member's_sign": {"agree": 3, "disagree": 0}, "on_each_pair's_order": {"agree": 3, "disagree": 0}, "mean_difference": 0.147, "mean_absolute_difference_as_percent_of_the_mean_size": 6.7, "mean_absolute_difference_in_changes_between_members_as_percent_of_their_mean_size": 3.4}, "r²SCAN against HSE06": {"on_each_member's_sign": {"agree": 3, "disagree": 0}, "on_each_pair's_order": {"agree": 3, "disagree": 0}, "mean_difference": -0.217, "mean_absolute_difference_as_percent_of_the_mean_size": 9.8, "mean_absolute_difference_in_changes_between_members_as_percent_of_their_mean_size": 8.0}}}, {"quantity": "the reverse barrier, in eV", "methods_and_checks": ["Plane-wave PAW DFT, with waves that fade out about a cutoff of 510 eV and end at 561, the one k-point (¼, ¼, ¼) and 0.01 eV of Gaussian smearing. A learned potential proposed each route, and r²SCAN and HSE06 each relaxed its ends and its elastic band, unless a member's note says otherwise. The other hybrids are single points on HSE06's path, and the other functionals on r²SCAN's. Each member has its own lowest route, so the partner atoms can differ, as well as what the series changes. A route has a start and an end. Each is this route's own local minimum, with the reactants or the products side by side, and their lowest form can lie well under it. A site alone was relaxed once from the clean stack's structure, with no search for lower forms. Against 10 measured activation energies of H₂'s reaction with dangling bonds and of the H's loss, with zero-point terms, HSE06 was 0.35 eV off on average (16% of their size). That missed our marks, but beat predicting no change between like cases. The others' mean misses were: HISS 0.36 eV (17%), r²SCAN 0.39 eV (18%). At the Si and Ge of a channel, its barriers counted from H₂ in the gas were on average 0.33 eV too low (21%), and its energies to free an H atom 0.48 eV too high (18%). Some of the measured barriers count from H₂ dissolved in the oxide, which could move that first error by 0.1 eV (6%) either way. Those are all in Si, SiGe, SiC or SiO₂, and no other material's, passivant's or step's energy was checked. For SiO₂ on the polar faces of GaN, the HSE06 barrier for holes from GaN into amorphous SiO₂, at its (0001) face, is 1.16 eV (53%) under the median of 4 laboratories' measurements, which span 1.4 eV. For SiO₂ on the polar faces of GaN, the HSE06 barrier for holes from GaN into amorphous SiO₂, at its (000-1) face, is 1.60 eV (60%) under the median of 2 laboratories' measurements, which span 1.1 eV. For SiO₂ on the polar faces of GaN, the HSE06 barrier for electrons from GaN into amorphous SiO₂, at its (0001) face, is 0.31 eV (11%) over one laboratory's measurement. For SiO₂ on the polar faces of GaN, the HSE06 barrier for electrons from GaN into amorphous SiO₂, at its (000-1) face, is 1.10 eV (52%) over one laboratory's measurement."], "members": [{"member": "a dangling bond on Ga, backed by three N, at H155, 0.7 Å into the GaN from interface 1, the Ga face, (0001), of GaN under SiO₂", "note": "In HSE06 the program warned that an end may lie above its minimum, which would make the barrier from it too low. In HSE06 and r²SCAN the end lies under 0.03 eV below the top, and so is hardly a minimum. An H lies between its bonds at only one of HSE06's and r²SCAN's tops. So r²SCAN's zero-point terms may not suit the hybrids' barriers, and neither the hybrids' rates nor an isotope ratio is given.", "HSE06": 0.0, "HISS": 0.0, "r²SCAN": 0.01}, {"member": "a dangling bond on Ga, backed by three N, at H156, 0.7 Å into the GaN from interface 1, the Ga face, (0001), of GaN under SiO₂", "HSE06": 0.16, "HISS": 0.21, "r²SCAN": 0.13}], "agreement": {"margin": 0.05, "all methods": {"on_each_member's_sign": {"agree": 1, "disagree": 0, "too_close_to_tell": 1}, "on_each_pair's_order": {"agree": 1, "disagree": 0}}, "HISS against HSE06": {"on_each_member's_sign": {"agree": 1, "disagree": 0, "too_close_to_tell": 1}, "on_each_pair's_order": {"agree": 1, "disagree": 0}, "mean_difference": 0.025, "mean_absolute_difference_as_percent_of_the_mean_size": 31.2, "mean_absolute_difference_in_changes_between_members_as_percent_of_their_mean_size": 31.2}, "r²SCAN against HSE06": {"on_each_member's_sign": {"agree": 1, "disagree": 0, "too_close_to_tell": 1}, "on_each_pair's_order": {"agree": 1, "disagree": 0}, "mean_difference": -0.01, "mean_absolute_difference_as_percent_of_the_mean_size": 25.0, "mean_absolute_difference_in_changes_between_members_as_percent_of_their_mean_size": 25.0}}}, {"quantity": "the reaction energy, in eV", "methods_and_checks": ["Plane-wave PAW DFT, with waves that fade out about a cutoff of 510 eV and end at 561, the one k-point (¼, ¼, ¼) and 0.01 eV of Gaussian smearing. A learned potential proposed each route, and r²SCAN and HSE06 each relaxed its ends and its elastic band, unless a member's note says otherwise. The other hybrids are single points on HSE06's path, and the other functionals on r²SCAN's. Each member has its own lowest route, so the partner atoms can differ, as well as what the series changes. A route has a start and an end. Each is this route's own local minimum, with the reactants or the products side by side, and their lowest form can lie well under it. A site alone was relaxed once from the clean stack's structure, with no search for lower forms. Against 10 measured activation energies of H₂'s reaction with dangling bonds and of the H's loss, with zero-point terms, HSE06 was 0.35 eV off on average (16% of their size). That missed our marks, but beat predicting no change between like cases. The others' mean misses were: HISS 0.36 eV (17%), r²SCAN 0.39 eV (18%). At the Si and Ge of a channel, its barriers counted from H₂ in the gas were on average 0.33 eV too low (21%), and its energies to free an H atom 0.48 eV too high (18%). Some of the measured barriers count from H₂ dissolved in the oxide, which could move that first error by 0.1 eV (6%) either way. Those are all in Si, SiGe, SiC or SiO₂, and no other material's, passivant's or step's energy was checked. For SiO₂ on the polar faces of GaN, the HSE06 barrier for holes from GaN into amorphous SiO₂, at its (0001) face, is 1.16 eV (53%) under the median of 4 laboratories' measurements, which span 1.4 eV. For SiO₂ on the polar faces of GaN, the HSE06 barrier for holes from GaN into amorphous SiO₂, at its (000-1) face, is 1.60 eV (60%) under the median of 2 laboratories' measurements, which span 1.1 eV. For SiO₂ on the polar faces of GaN, the HSE06 barrier for electrons from GaN into amorphous SiO₂, at its (0001) face, is 0.31 eV (11%) over one laboratory's measurement. For SiO₂ on the polar faces of GaN, the HSE06 barrier for electrons from GaN into amorphous SiO₂, at its (000-1) face, is 1.10 eV (52%) over one laboratory's measurement."], "members": [{"member": "a dangling bond on Ga, backed by three N, at H155, 0.7 Å into the GaN from interface 1, the Ga face, (0001), of GaN under SiO₂", "note": "In HSE06 the program warned that an end may lie above its minimum, which would make the barrier from it too low. In HSE06 and r²SCAN the end lies under 0.03 eV below the top, and so is hardly a minimum. An H lies between its bonds at only one of HSE06's and r²SCAN's tops. So r²SCAN's zero-point terms may not suit the hybrids' barriers, and neither the hybrids' rates nor an isotope ratio is given.", "HSE06": 0.54, "HISS": 0.64, "r²SCAN": 0.46}, {"member": "a dangling bond on Ga, backed by three N, at H156, 0.7 Å into the GaN from interface 1, the Ga face, (0001), of GaN under SiO₂", "HSE06": 0.25, "HISS": 0.29, "r²SCAN": 0.2}], "agreement": {"margin": 0.05, "all methods": {"on_each_member's_sign": {"agree": 2, "disagree": 0}, "on_each_pair's_order": {"agree": 1, "disagree": 0}}, "HISS against HSE06": {"on_each_member's_sign": {"agree": 2, "disagree": 0}, "on_each_pair's_order": {"agree": 1, "disagree": 0}, "mean_difference": 0.07, "mean_absolute_difference_as_percent_of_the_mean_size": 17.7, "mean_absolute_difference_in_changes_between_members_as_percent_of_their_mean_size": 20.7}, "r²SCAN against HSE06": {"on_each_member's_sign": {"agree": 2, "disagree": 0}, "on_each_pair's_order": {"agree": 1, "disagree": 0}, "mean_difference": -0.065, "mean_absolute_difference_as_percent_of_the_mean_size": 16.5, "mean_absolute_difference_in_changes_between_members_as_percent_of_their_mean_size": 10.3}}}]}